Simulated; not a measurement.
{"material": "amorphous Ga₂O₃ on GaP", "family": "amorphous insulators on silicon, germanium and other cubic channels", "design": {"channel": "GaP", "host": "Ga", "guest": null, "share": 0.1, "nitrogen": 0}, "what": "one periodic stack of amorphous Ga₂O₃ and GaP(001), with two interfaces", "formula": "Ga106O99P40", "method": "A stack is periodic, with two abrupt interfaces on GaP(001), and has no native oxide, interlayer, hydrogen or fixed charge. Both of the channel's faces end in Ga. The insulator has just enough extra anions to take the electrons of the faces' cut bonds. The insulator was melted and quenched between the faces by the learned potential PET-MAD, with every mass set to 25 u, under restraints that keep the channel whole, its back bonds free of anions, the anions apart and the film unpolarised. Then r²SCAN relaxed it for up to about eight steps at one k-point, with the channel's inner planes held, and lined up the two sides by the potentials at their atoms. The insulator's edges are medians over 6 cells of the glass alone, which PET-MAD quenched and r²SCAN relaxed. They are from PBE0 with 1/ε∞ of exact exchange, in one snapshot of PET-MAD's zero-point and 300 K vibrations. The channel's edges are HSE06's at r²SCAN's lattice, with the valence edge raised as spin–orbit coupling raises r²SCAN's. The code is our DFT code, but for the channel's lattice and spin–orbit shift and the glass's ε∞, which are VASP's.", "check_against_measurements": {"summary": "This method failed its check, against internal photoemission from one group on 12 channels and photoemission from seven groups on silicon. Between channels, a change in the insulator's conduction edge over the channel's valence edge was 0.68 eV off (root mean square), where 0.5 was allowed and predicting no change gives 0.70. A change of insulator was 0.69 eV off for electrons, against 0.64, and 0.87 for holes, against 0.92. Without silica, both were about twice as far off as predicting no change. Against internal photoemission, the conduction edges of insulators other than silica lay 0.5 eV too low on silicon, on average, and 0.5 eV too high on germanium. Barriers for holes were 0.7 eV too high on average, and Al₂O₃'s and HfO₂'s on silicon 0.9 to 2.3 eV too high. Nine of the alloy channels weren't compared, SiGe among them. The channel's gap, which the barrier for electrons subtracts, is unchecked, as are the density, the permittivity and the bonds.", "properties": {}}, "caveats": ["The potential feels no long-range field, and it sets where the ions near the interface end up, and so the interface's dipole. Melting eight pairs again in r²SCAN moved their mean barriers by up to 0.7 eV, and the standard errors leave that out.", "A stack has a gap if r²SCAN gives it over 0.3 eV at its one k-point. The others are averaged in, and the mean is unsound if they are the majority.", "By our own rule, a cell is partly crystallised if its cations' strongest Bragg peak is over half a perfect crystal's. Glassy ones have 0.15 to 0.4 of it, and some lie between.", "The hybrid's gaps of these glasses can miss those of real films by about 2 eV either way. Silica's is 9.9 eV against a measured 8.9 (Afanas'ev and Stesmans, 2000)."], "this_stack": {"electron_barrier_ev": -0.632, "hole_barrier_ev": 3.081, "r2scan_gap_at_one_k_point_ev": 1.311}, "mean_of_all_stacks": {"electron_barrier_ev": -0.652, "hole_barrier_ev": 3.101, "percent_with_a_gap": 100.0}, "partly_crystallised": false, "strongest_bragg_peak_of_the_cations": 0.194, "mean_atom_of_the_channel_faces": {"bonds_to_insulator_anions": 2.062, "bonds_to_insulator_cations": 0.25, "bonds_along_the_face": 0.0, "share_with_under_four_bonds": 0.0}, "largest_force_left_ev_angstrom": 0.101, "quench_ps": 14.4, "structure_from_learned_potential": {"lattice_angstrom": [[10.9, 0.0, 0.0], [0.0, 10.9, 0.0], [0.0, 0.0, 32.138]], "sites_fractional": [["Ga", 0.9799, 0.0078, 0.4209], ["Ga", 0.2955, 0.2899, 0.4359], ["Ga", 0.034, 0.526, 0.4308], ["Ga", 0.2141, 0.7871, 0.4318], ["Ga", 0.4909, 0.9723, 0.4263], ["Ga", 0.7534, 0.2535, 0.4248], ["Ga", 0.5024, 0.5206, 0.42], ["Ga", 0.7767, 0.7477, 0.4216], ["P", 0.1396, 0.377, 0.3888], ["P", 0.3835, 0.1311, 0.3896], ["P", 0.121, 0.8959, 0.3792], ["P", 0.3591, 0.6385, 0.3846], ["P", 0.6285, 0.3813, 0.3825], ["P", 0.8645, 0.1313, 0.379], ["P", 0.6301, 0.8668, 0.3841], ["P", 0.8885, 0.6135, 0.38], ["Ga", 0.0053, 0.2554, 0.3414], ["Ga", 0.2579, 0.0102, 0.3406], ["Ga", 0.0036, 0.7525, 0.3396], ["Ga", 0.2535, 0.504, 0.3409], ["Ga", 0.504, 0.2517, 0.3414], ["Ga", 0.7458, 0.997, 0.3391], ["Ga", 0.4955, 0.7464, 0.3412], ["Ga", 0.7536, 0.5001, 0.3389], ["P", 0.125, 0.125, 0.2968], ["P", 0.375, 0.375, 0.2968], ["P", 0.125, 0.625, 0.2968], ["P", 0.375, 0.875, 0.2968], ["P", 0.625, 0.125, 0.2968], ["P", 0.875, 0.375, 0.2968], ["P", 0.625, 0.625, 0.2968], ["P", 0.875, 0.875, 0.2968], ["Ga", 0.0, 0.0, 0.2544], ["Ga", 0.25, 0.25, 0.2544], ["Ga", 0.0, 0.5, 0.2544], ["Ga", 0.25, 0.75, 0.2544], ["Ga", 0.5, 0.0, 0.2544], ["Ga", 0.75, 0.25, 0.2544], ["Ga", 0.5, 0.5, 0.2544], ["Ga", 0.75, 0.75, 0.2544], ["P", 0.125, 0.375, 0.212], ["P", 0.375, 0.125, 0.212], ["P", 0.125, 0.875, 0.212], ["P", 0.375, 0.625, 0.212], ["P", 0.625, 0.375, 0.212], ["P", 0.875, 0.125, 0.212], ["P", 0.625, 0.875, 0.212], ["P", 0.875, 0.625, 0.212], ["Ga", 0.0, 0.25, 0.1696], ["Ga", 0.25, 0.0, 0.1696], ["Ga", 0.0, 0.75, 0.1696], ["Ga", 0.25, 0.5, 0.1696], ["Ga", 0.5, 0.25, 0.1696], ["Ga", 0.75, 0.0, 0.1696], ["Ga", 0.5, 0.75, 0.1696], ["Ga", 0.75, 0.5, 0.1696], ["P", 0.125, 0.125, 0.1272], ["P", 0.375, 0.375, 0.1272], ["P", 0.125, 0.625, 0.1272], ["P", 0.375, 0.875, 0.1272], ["P", 0.625, 0.125, 0.1272], ["P", 0.875, 0.375, 0.1272], ["P", 0.625, 0.625, 0.1272], ["P", 0.875, 0.875, 0.1272], ["Ga", 0.0032, 0.9931, 0.0837], ["Ga", 0.254, 0.2478, 0.087], ["Ga", 0.003, 0.4973, 0.0849], ["Ga", 0.2564, 0.744, 0.0826], ["Ga", 0.5061, 0.9918, 0.0854], ["Ga", 0.7567, 0.2458, 0.0841], ["Ga", 0.4996, 0.4991, 0.0823], ["Ga", 0.7504, 0.7518, 0.086], ["P", 0.1363, 0.3737, 0.0459], ["P", 0.3808, 0.1215, 0.0468], ["P", 0.1313, 0.8681, 0.0403], ["P", 0.3737, 0.6175, 0.0348], ["P", 0.6345, 0.3744, 0.0423], ["P", 0.8812, 0.1181, 0.0409], ["P", 0.63, 0.8693, 0.0412], ["P", 0.877, 0.6305, 0.0449], ["Ga", 0.031, 0.2351, 0.0055], ["Ga", 0.2488, 0.0151, 0.0038], ["Ga", 0.014, 0.7287, 0.9992], ["Ga", 0.2301, 0.4964, 0.9925], ["Ga", 0.514, 0.2338, 0.0059], ["Ga", 0.7355, 0.0148, 0.9987], ["Ga", 0.5287, 0.7238, 0.9974], ["Ga", 0.7519, 0.5139, 0.0021], ["Ga", 0.5979, 0.1058, 0.5213], ["O", 0.3105, 0.075, 0.5897], ["Ga", 0.7348, 0.5581, 0.6881], ["Ga", 0.5133, 0.4039, 0.8528], ["O", 0.1789, 0.7081, 0.8452], ["Ga", 0.1219, 0.7516, 0.9119], ["Ga", 0.8741, 0.0142, 0.556], ["O", 0.5774, 0.4912, 0.6752], ["O", 0.0186, 0.4794, 0.5837], ["Ga", 0.1256, 0.4606, 0.7652], ["Ga", 0.9284, 0.4548, 0.8391], ["Ga", 0.9545, 0.3173, 0.6744], ["Ga", 0.6939, 0.5774, 0.9197], ["O", 0.0802, 0.578, 0.9823], ["Ga", 0.69, 0.5147, 0.791], ["O", 0.486, 0.9471, 0.7964], ["O", 0.8061, 0.4155, 0.6681], ["O", 0.6656, 0.8922, 0.8559], ["O", 0.9023, 0.8591, 0.7104], ["Ga", 0.5018, 0.3915, 0.5067], ["O", 0.0762, 0.4353, 0.6669], ["O", 0.1518, 0.9982, 0.6529], ["O", 0.468, 0.5347, 0.5348], ["O", 0.6243, 0.5996, 0.9744], ["Ga", 0.1461, 0.1062, 0.6062], ["Ga", 0.7485, 0.7429, 0.8398], ["O", 0.3984, 0.7057, 0.6968], ["Ga", 0.1705, 0.8235, 0.6499], ["Ga", 0.246, 0.1456, 0.8274], ["O", 0.0449, 0.0362, 0.5609], ["O", 0.616, 0.6631, 0.8108], ["O", 0.3658, 0.8572, 0.4477], ["O", 0.633, 0.4979, 0.8759], ["O", 0.7788, 0.9445, 0.9471], ["O", 0.2292, 0.9732, 0.8222], ["O", 0.0744, 0.5868, 0.8996], ["O", 0.9969, 0.217, 0.6267], ["O", 0.8818, 0.2017, 0.7094], ["O", 0.9521, 0.382, 0.8888], ["Ga", 0.2617, 0.6732, 0.7349], ["O", 0.6817, 0.1909, 0.4744], ["Ga", 0.6557, 0.3631, 0.6427], ["O", 0.2708, 0.232, 0.6832], ["Ga", 0.4641, 0.0869, 0.7614], ["Ga", 0.0245, 0.3136, 0.5804], ["O", 0.293, 0.9875, 0.9488], ["Ga", 0.0515, 0.8922, 0.7357], ["Ga", 0.5268, 0.9973, 0.8504], ["O", 0.4779, 0.2596, 0.8784], ["Ga", 0.4397, 0.5837, 0.6586], ["Ga", 0.5812, 0.1863, 0.9214], ["Ga", 0.5253, 0.7832, 0.7815], ["O", 0.0572, 0.4641, 0.4865], ["Ga", 0.0404, 0.2854, 0.4812], ["O", 0.4242, 0.3981, 0.4546], ["O", 0.6785, 0.4184, 0.5062], ["O", 0.8984, 0.9503, 0.8573], ["Ga", 0.0375, 0.6965, 0.8085], ["O", 0.6349, 0.2013, 0.6551], ["O", 0.3037, 0.8041, 0.6164], ["O", 0.0273, 0.1049, 0.4679], ["O", 0.7317, 0.2382, 0.9073], ["O", 0.0973, 0.4646, 0.8229], ["O", 0.8353, 0.6685, 0.4709], ["O", 0.1056, 0.9246, 0.8923], ["Ga", 0.4633, 0.8665, 0.6939], ["Ga", 0.6194, 0.0503, 0.6258], ["Ga", 0.7761, 0.9989, 0.819], ["O", 0.2163, 0.2667, 0.4867], ["Ga", 0.9973, 0.4804, 0.9384], ["Ga", 0.2293, 0.0804, 0.6992], ["O", 0.2932, 0.5055, 0.6474], ["O", 0.8923, 0.6304, 0.8303], ["O", 0.7762, 0.8431, 0.7894], ["O", 0.625, 0.1282, 0.9812], ["Ga", 0.8885, 0.2478, 0.9181], ["O", 0.528, 0.9926, 0.4842], ["O", 0.2676, 0.492, 0.7335], ["O", 0.8805, 0.3232, 0.4567], ["O", 0.4697, 0.2359, 0.5282], ["Ga", 0.354, 0.6802, 0.5729], ["O", 0.1455, 0.1329, 0.9808], ["Ga", 0.835, 0.8561, 0.6557], ["O", 0.8473, 0.8759, 0.5994], ["O", 0.8977, 0.8684, 0.4375], ["Ga", 0.3065, 0.1898, 0.5397], ["O", 0.0559, 0.326, 0.7434], ["O", 0.2713, 0.7277, 0.934], ["Ga", 0.1146, 0.0151, 0.507], ["Ga", 0.9273, 0.9424, 0.9162], ["Ga", 0.0783, 0.5558, 0.5345], ["O", 0.9819, 0.1047, 0.9214], ["O", 0.0992, 0.6311, 0.7604], ["O", 0.3589, 0.7332, 0.7817], ["O", 0.4084, 0.823, 0.547], ["O", 0.5, 0.9377, 0.6444], ["O", 0.5812, 0.3824, 0.7989], ["Ga", 0.2011, 0.5354, 0.8649], ["O", 0.6481, 0.406, 0.5902], ["O", 0.7568, 0.1363, 0.5484], ["Ga", 0.8424, 0.7575, 0.5559], ["Ga", 0.9933, 0.1781, 0.7626], ["O", 0.8574, 0.8882, 0.519], ["Ga", 0.3726, 0.8563, 0.9239], ["O", 0.5423, 0.0242, 0.9072], ["Ga", 0.7072, 0.5829, 0.4926], ["O", 0.9593, 0.3267, 0.9651], ["Ga", 0.7297, 0.1369, 0.7007], ["O", 0.2804, 0.0447, 0.5095], ["O", 0.7473, 0.7199, 0.6735], ["O", 0.099, 0.6713, 0.4497], ["Ga", 0.4036, 0.9355, 0.5946], ["Ga", 0.3387, 0.3152, 0.912], ["O", 0.4905, 0.6447, 0.608], ["Ga", 0.2996, 0.8239, 0.8271], ["O", 0.8422, 0.1313, 0.787], ["O", 0.0625, 0.7027, 0.6394], ["O", 0.9909, 0.8024, 0.9473], ["O", 0.739, 0.9982, 0.665], ["O", 0.2396, 0.1847, 0.8864], ["O", 0.3448, 0.4521, 0.8677], ["O", 0.1274, 0.8647, 0.4841], ["O", 0.1837, 0.2548, 0.5743], ["O", 0.231, 0.4092, 0.9442], ["O", 0.6465, 0.1137, 0.8291], ["Ga", 0.158, 0.079, 0.923], ["Ga", 0.7905, 0.2816, 0.5091], ["O", 0.7514, 0.5989, 0.7438], ["O", 0.812, 0.3937, 0.8029], ["Ga", 0.9758, 0.7787, 0.4816], ["O", 0.0744, 0.1471, 0.8172], ["O", 0.2147, 0.5915, 0.5683], ["O", 0.9884, 0.6964, 0.5352], ["O", 0.4122, 0.8589, 0.8679], ["O", 0.8288, 0.5191, 0.95], ["O", 0.3681, 0.1879, 0.7927], ["O", 0.5922, 0.8283, 0.7307], ["O", 0.6191, 0.1581, 0.745], ["O", 0.7132, 0.6499, 0.5483], ["O", 0.5209, 0.8143, 0.9487], ["Ga", 0.6983, 0.2411, 0.7945], ["Ga", 0.0577, 0.9789, 0.8347], ["Ga", 0.3838, 0.9133, 0.5008], ["O", 0.1832, 0.8141, 0.71], ["Ga", 0.1275, 0.5547, 0.6234], ["Ga", 0.7615, 0.7776, 0.735], ["O", 0.9489, 0.2758, 0.5316], ["O", 0.0318, 0.8585, 0.7919], ["O", 0.0965, 0.0564, 0.7358], ["O", 0.3784, 0.0034, 0.7184], ["Ga", 0.2325, 0.3906, 0.6862], ["O", 0.5564, 0.0234, 0.5738], ["Ga", 0.5919, 0.5521, 0.5734], ["O", 0.7401, 0.7271, 0.899], ["O", 0.4581, 0.2753, 0.9544], ["O", 0.6052, 0.6216, 0.45], ["Ga", 0.6508, 0.8776, 0.9153]]}, "structure_after_r2scan": {"lattice_angstrom": [[10.9, 0.0, 0.0], [0.0, 10.9, 0.0], [0.0, 0.0, 32.138]], "sites_fractional": [["Ga", 0.9765, 0.0078, 0.4202], ["Ga", 0.288, 0.2896, 0.4354], ["Ga", 0.0278, 0.5244, 0.4292], ["Ga", 0.2109, 0.7832, 0.4297], ["Ga", 0.4854, 0.9731, 0.4254], ["Ga", 0.7462, 0.2527, 0.4241], ["Ga", 0.4967, 0.5188, 0.4194], ["Ga", 0.773, 0.7491, 0.4203], ["P", 0.1366, 0.3775, 0.3877], ["P", 0.3796, 0.1322, 0.3893], ["P", 0.1179, 0.8966, 0.3785], ["P", 0.3555, 0.6381, 0.384], ["P", 0.6244, 0.3818, 0.3821], ["P", 0.8603, 0.1319, 0.3787], ["P", 0.6262, 0.868, 0.3838], ["P", 0.885, 0.6141, 0.3792], ["Ga", 0.0037, 0.2545, 0.3412], ["Ga", 0.257, 0.0097, 0.3403], ["Ga", 0.0024, 0.7521, 0.3392], ["Ga", 0.2521, 0.5028, 0.3402], ["Ga", 0.5019, 0.2504, 0.341], ["Ga", 0.7444, 0.9958, 0.3387], ["Ga", 0.4943, 0.7456, 0.3408], ["Ga", 0.7516, 0.4989, 0.3384], ["P", 0.125, 0.125, 0.2968], ["P", 0.375, 0.375, 0.2968], ["P", 0.125, 0.625, 0.2968], ["P", 0.375, 0.875, 0.2968], ["P", 0.625, 0.125, 0.2968], ["P", 0.875, 0.375, 0.2968], ["P", 0.625, 0.625, 0.2968], ["P", 0.875, 0.875, 0.2968], ["Ga", 0.0, 0.0, 0.2544], ["Ga", 0.25, 0.25, 0.2544], ["Ga", 0.0, 0.5, 0.2544], ["Ga", 0.25, 0.75, 0.2544], ["Ga", 0.5, 0.0, 0.2544], ["Ga", 0.75, 0.25, 0.2544], ["Ga", 0.5, 0.5, 0.2544], ["Ga", 0.75, 0.75, 0.2544], ["P", 0.125, 0.375, 0.212], ["P", 0.375, 0.125, 0.212], ["P", 0.125, 0.875, 0.212], ["P", 0.375, 0.625, 0.212], ["P", 0.625, 0.375, 0.212], ["P", 0.875, 0.125, 0.212], ["P", 0.625, 0.875, 0.212], ["P", 0.875, 0.625, 0.212], ["Ga", 0.0, 0.25, 0.1696], ["Ga", 0.25, 0.0, 0.1696], ["Ga", 0.0, 0.75, 0.1696], ["Ga", 0.25, 0.5, 0.1696], ["Ga", 0.5, 0.25, 0.1696], ["Ga", 0.75, 0.0, 0.1696], ["Ga", 0.5, 0.75, 0.1696], ["Ga", 0.75, 0.5, 0.1696], ["P", 0.125, 0.125, 0.1272], ["P", 0.375, 0.375, 0.1272], ["P", 0.125, 0.625, 0.1272], ["P", 0.375, 0.875, 0.1272], ["P", 0.625, 0.125, 0.1272], ["P", 0.875, 0.375, 0.1272], ["P", 0.625, 0.625, 0.1272], ["P", 0.875, 0.875, 0.1272], ["Ga", 0.0006, 0.9955, 0.0836], ["Ga", 0.2516, 0.2495, 0.0866], ["Ga", 0.0009, 0.4991, 0.0847], ["Ga", 0.2537, 0.7459, 0.0823], ["Ga", 0.5033, 0.9939, 0.085], ["Ga", 0.7533, 0.2482, 0.0838], ["Ga", 0.4976, 0.5012, 0.0821], ["Ga", 0.7481, 0.7534, 0.0856], ["P", 0.1329, 0.3753, 0.0445], ["P", 0.3756, 0.1215, 0.0455], ["P", 0.1267, 0.8696, 0.0394], ["P", 0.3686, 0.618, 0.0336], ["P", 0.63, 0.3759, 0.041], ["P", 0.8764, 0.1195, 0.0399], ["P", 0.6261, 0.8706, 0.0399], ["P", 0.8722, 0.6296, 0.0439], ["Ga", 0.0245, 0.2374, 0.0043], ["Ga", 0.2417, 0.0171, 0.0022], ["Ga", 0.0068, 0.7308, 0.9987], ["Ga", 0.2225, 0.4982, 0.9905], ["Ga", 0.5063, 0.2369, 0.0048], ["Ga", 0.7283, 0.0188, 0.9975], ["Ga", 0.5226, 0.7256, 0.9963], ["Ga", 0.7453, 0.516, 0.0003], ["Ga", 0.588, 0.1069, 0.5204], ["O", 0.2994, 0.0721, 0.5876], ["Ga", 0.725, 0.5586, 0.6875], ["Ga", 0.5013, 0.4089, 0.8519], ["O", 0.167, 0.7086, 0.8417], ["Ga", 0.1091, 0.7538, 0.9116], ["Ga", 0.8649, 0.0137, 0.555], ["O", 0.5676, 0.4929, 0.6739], ["O", 0.0089, 0.4795, 0.5821], ["Ga", 0.1092, 0.4625, 0.763], ["Ga", 0.9158, 0.4577, 0.8382], ["Ga", 0.9463, 0.3185, 0.6749], ["Ga", 0.6851, 0.5809, 0.9183], ["O", 0.0739, 0.5821, 0.9797], ["Ga", 0.6778, 0.5185, 0.7909], ["O", 0.4745, 0.9523, 0.7948], ["O", 0.7969, 0.4166, 0.6672], ["O", 0.6524, 0.8958, 0.8544], ["O", 0.888, 0.8606, 0.7085], ["Ga", 0.4928, 0.3937, 0.5062], ["O", 0.0678, 0.4366, 0.665], ["O", 0.1433, 0.9972, 0.6511], ["O", 0.4595, 0.5384, 0.5346], ["O", 0.616, 0.6001, 0.9726], ["Ga", 0.1365, 0.1062, 0.6049], ["Ga", 0.7353, 0.7467, 0.8385], ["O", 0.3838, 0.707, 0.6949], ["Ga", 0.1607, 0.8225, 0.648], ["Ga", 0.232, 0.148, 0.8258], ["O", 0.0356, 0.0357, 0.5599], ["O", 0.6028, 0.668, 0.8089], ["O", 0.3605, 0.8576, 0.4457], ["O", 0.623, 0.5043, 0.8734], ["O", 0.7685, 0.9496, 0.945], ["O", 0.2157, 0.9759, 0.8196], ["O", 0.0603, 0.5909, 0.897], ["O", 0.9891, 0.2185, 0.6266], ["O", 0.8674, 0.1997, 0.7073], ["O", 0.9424, 0.3834, 0.8871], ["Ga", 0.2481, 0.675, 0.7338], ["O", 0.6712, 0.192, 0.4735], ["Ga", 0.6459, 0.3641, 0.6419], ["O", 0.2564, 0.2324, 0.6814], ["Ga", 0.4504, 0.0909, 0.76], ["Ga", 0.015, 0.3137, 0.5801], ["O", 0.2808, 0.9848, 0.9466], ["Ga", 0.0377, 0.8933, 0.7338], ["Ga", 0.514, 0.0007, 0.8495], ["O", 0.4682, 0.2638, 0.8772], ["Ga", 0.4303, 0.586, 0.6573], ["Ga", 0.5715, 0.1894, 0.9209], ["Ga", 0.5122, 0.7885, 0.7805], ["O", 0.049, 0.4626, 0.4851], ["Ga", 0.0315, 0.2842, 0.4811], ["O", 0.4165, 0.398, 0.454], ["O", 0.6692, 0.4197, 0.5054], ["O", 0.8859, 0.9538, 0.8557], ["Ga", 0.0241, 0.6982, 0.8066], ["O", 0.6202, 0.2029, 0.654], ["O", 0.292, 0.8005, 0.6138], ["O", 0.0206, 0.105, 0.4675], ["O", 0.7213, 0.2429, 0.9059], ["O", 0.084, 0.4678, 0.8207], ["O", 0.8291, 0.6684, 0.4695], ["O", 0.0936, 0.9254, 0.8902], ["Ga", 0.4491, 0.8677, 0.6928], ["Ga", 0.602, 0.0521, 0.625], ["Ga", 0.7624, 0.0026, 0.8183], ["O", 0.2079, 0.2673, 0.4861], ["Ga", 0.9893, 0.4829, 0.9372], ["Ga", 0.2163, 0.0808, 0.6977], ["O", 0.2863, 0.5044, 0.6453], ["O", 0.8782, 0.6325, 0.8279], ["O", 0.7625, 0.8472, 0.7878], ["O", 0.6184, 0.133, 0.9796], ["Ga", 0.878, 0.2516, 0.9177], ["O", 0.5196, 0.9933, 0.4834], ["O", 0.2527, 0.4935, 0.7321], ["O", 0.8724, 0.3216, 0.4563], ["O", 0.4598, 0.2379, 0.5276], ["Ga", 0.3489, 0.6745, 0.5699], ["O", 0.1381, 0.1348, 0.9789], ["Ga", 0.819, 0.8577, 0.6544], ["O", 0.8392, 0.876, 0.5985], ["O", 0.8951, 0.8671, 0.4359], ["Ga", 0.2967, 0.1897, 0.5383], ["O", 0.0361, 0.3294, 0.7402], ["O", 0.262, 0.7241, 0.9294], ["Ga", 0.1069, 0.013, 0.5062], ["Ga", 0.9172, 0.9461, 0.915], ["Ga", 0.0702, 0.5536, 0.5329], ["O", 0.9721, 0.1084, 0.9192], ["O", 0.083, 0.6327, 0.7577], ["O", 0.3459, 0.7389, 0.7794], ["O", 0.399, 0.8206, 0.5449], ["O", 0.4853, 0.9368, 0.643], ["O", 0.5685, 0.3865, 0.7976], ["Ga", 0.1891, 0.5392, 0.8635], ["O", 0.6394, 0.4068, 0.5893], ["O", 0.7474, 0.1351, 0.5472], ["Ga", 0.8372, 0.7582, 0.5546], ["Ga", 0.9777, 0.1793, 0.7605], ["O", 0.8507, 0.8885, 0.5177], ["Ga", 0.3626, 0.8549, 0.9223], ["O", 0.5313, 0.0281, 0.9059], ["Ga", 0.7008, 0.584, 0.4914], ["O", 0.9513, 0.3296, 0.9639], ["Ga", 0.7147, 0.1372, 0.6995], ["O", 0.2726, 0.0449, 0.5076], ["O", 0.7346, 0.7198, 0.6721], ["O", 0.0943, 0.6696, 0.4476], ["Ga", 0.3914, 0.9319, 0.5926], ["Ga", 0.3279, 0.3167, 0.9105], ["O", 0.4833, 0.6463, 0.607], ["Ga", 0.2856, 0.8267, 0.8257], ["O", 0.8273, 0.1342, 0.7853], ["O", 0.0534, 0.7016, 0.6371], ["O", 0.981, 0.807, 0.9468], ["O", 0.7225, 0.9987, 0.6635], ["O", 0.2285, 0.186, 0.8843], ["O", 0.3324, 0.455, 0.8649], ["O", 0.1219, 0.8637, 0.4829], ["O", 0.1737, 0.2547, 0.5731], ["O", 0.2194, 0.4137, 0.941], ["O", 0.6328, 0.1172, 0.8278], ["Ga", 0.1479, 0.0804, 0.9216], ["Ga", 0.7808, 0.2821, 0.5082], ["O", 0.7386, 0.6009, 0.743], ["O", 0.7997, 0.3968, 0.8014], ["Ga", 0.9719, 0.7762, 0.4799], ["O", 0.0608, 0.1484, 0.8142], ["O", 0.2076, 0.5879, 0.5663], ["O", 0.9819, 0.695, 0.5336], ["O", 0.3991, 0.8624, 0.8658], ["O", 0.8212, 0.5231, 0.9478], ["O", 0.3513, 0.1911, 0.79], ["O", 0.5787, 0.8298, 0.7292], ["O", 0.6045, 0.1625, 0.7435], ["O", 0.7074, 0.6506, 0.5472], ["O", 0.5114, 0.8144, 0.9466], ["Ga", 0.6846, 0.2448, 0.7938], ["Ga", 0.0447, 0.9806, 0.833], ["Ga", 0.375, 0.9127, 0.499], ["O", 0.1694, 0.8147, 0.7082], ["Ga", 0.1191, 0.5542, 0.6212], ["Ga", 0.7479, 0.7795, 0.7341], ["O", 0.9386, 0.2766, 0.5314], ["O", 0.0183, 0.8603, 0.7898], ["O", 0.0805, 0.0581, 0.7329], ["O", 0.3658, 0.0058, 0.7167], ["Ga", 0.2238, 0.3923, 0.6844], ["O", 0.5446, 0.024, 0.5726], ["Ga", 0.5865, 0.5545, 0.5728], ["O", 0.7299, 0.7309, 0.8972], ["O", 0.4455, 0.276, 0.9533], ["O", 0.5969, 0.6212, 0.4493], ["Ga", 0.6403, 0.8817, 0.9143]]}, "definitions": "The barrier for holes is the channel's valence edge less the insulator's, and that for electrons is the insulator's conduction edge less the channel's. By our own rule, the glass's valence edge passes over one filled level for every 20 anions, which in oxides usually puts it 0.2 to 0.7 eV under the highest, and with nitrogen can put it further. Its conduction edge passes over up to as many empty levels that are spread over fewer than ten atoms.", "run_times": ["r²SCAN and HSE06 on the channel's crystal in our DFT code (8 atoms): 15 s on 16 vCPUs (AMD EPYC).", "melt, quench and vibrations of the glass with PET-MAD, 6 runs (125 atoms): 2,142 to 2,286 s each on 4 vCPUs (AMD EPYC).", "r²SCAN relaxation of the glass in our DFT code, 6 runs (125 atoms): 135 to 645 s each on 16 vCPUs (AMD EPYC, Intel Xeon).", "levels of the glass in our DFT code, once with HSE06 and twice with dielectric-dependent PBE0, 6 runs (125 atoms): 434 to 827 s each on 16 vCPUs (AMD EPYC).", "melt and quench of the insulator on the channel with PET-MAD, 10 runs (245 atoms): 880 to 1,503 s each on 16 vCPUs (AMD EPYC, Intel Xeon).", "r²SCAN relaxation of the stack in our DFT code, 10 runs (245 atoms): 191 to 496 s each on 16 vCPUs (AMD EPYC, Intel Xeon)."]}